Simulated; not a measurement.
{"what": "The passage of one Ca atom through monolayer h-BN with a single B vacancy.", "series": ["Metals through monolayer h-BN with a single B vacancy (the metal changes)", "Ca through openings in monolayer h-BN (the opening changes)"], "method": "Plane-wave PAW DFT in our DFT code, with a smooth cutoff about 510 eV, Gaussian smearing of 0.01 eV, a dipole correction and a search for lower electronic states at each minimum and top. Structures, and every value that names no other method, are from r²SCAN+rVV10 on Γ alone, at its own lattice constant. The values of HSE06+rVV10, rev-vdW-DF2, RPBE are single points at those structures, and not their own minima or saddles. HSE06's rVV10 has our DFT code's own fitted damping. RPBE has no dispersion. The periodic cell is neutral, with one guest, and the sheet free-standing, with no substrate, metal film or field. Energies are static, with no zero-point or thermal terms, and with collinear spin and no spin–orbit coupling.", "search": "The learned potential PET-MAD-S 1.6 proposed the structures: it dropped the atom on up to ten spots of each face (or of one, where they're alike) and put it at 16 random places in the sheet, all within 2.3 Å of the defect's middle, and relaxed 15 ways through, of which 1 had its minima relaxed in DFT. The minima and tops given here were then relaxed in r²SCAN+rVV10, with every atom free and the cell fixed, the tops by a climbing elastic band. The atom was also dropped into the widest channel in r²SCAN+rVV10 itself. The path is the lowest over all those hops, which may be joined through copies by symmetry. Hops that looked far lower than the highest weren't climbed. No path was tried on which the atom stays behind in place of one of the sheet's, so a lower route may exist.", "lab_check": "The barriers are unchecked, as we found no measured one for a metal's passage through a known opening. Against related measurements, mostly on supported sheets or bulk crystals, r²SCAN+rVV10 missed two of our marks. Taking a top under the free atom's energy plus 0.3 eV as passable, it gave 4 of 5 reported outcomes (3 of them inferred with DFT's help), but not the only one that was blocked, Au at bilayer silica. For K on graphene it gave a binding 46% (0.46 eV) stronger, and a height just over 7% lower, than those on graphite, against marks of 25% and 7%. It met our marks on 6 bond lengths in graphene's holes (1.2% off on average; 4 are EXAFS fits of N-doped carbon powders) and on adatoms' sites and magnetism (5 of 6 right, but not Co's site).", "known_errors": "The search can miss a lower path or minimum. A second one, with other random starts and twice the effort, moved 5 of 58 random cases' barriers by over 0.1 eV: one down by 0.4 eV (53%), and four up by 8 to 14%. Another learned potential led DFT to a barrier over 0.1 eV lower in 2 of 27 (by 4 to 5%), and to such a deeper minimum in 1 of 28 (by 7% of its binding). Cells about twice as large moved 10 barriers by 0.05 eV on average (1.5% of their mean, but 45% of the smallest), and their binding energies by up to 7%, though the cases that depend most on the k-mesh weren't among them. In 4 cases VASP, on the same structures, differed by up to 0.02 eV in the barrier (at most 8%) and up to 0.13 eV in the binding energy (29% of that one).", "definitions": "A minimum counts if the guest has pulled none of the sheet's atoms from its place and lies within 3.1 Å of the defect's axis, or else only where no other was found. A landing is the lowest such one that an atom dropped from that side relaxed into, which can lie within the sheet, or at which the proposed paths stopped at over 0.5 Å from the middle on that side, if the way from there has the same top. A barrier is the path's top over that landing, so it leaves out the energy to get away again afterwards. The binding energy is the free atom's and the empty sheet's, less that of the deepest minimum that counts, which needn't lie on the path. A height is over the sheet's middle plane, as that lies about the atom. The solid metal is fcc Ca.", "empty_sheet": {"cell": "N36B35", "unstrained_lattice_constant_A": 2.499, "faces_are_alike": true, "widest_straight_channel_radius_to_the_nuclei_A": 1.56, "buckling_A": 0.51, "cell_moment_muB": {"r²SCAN+rVV10": 1.0, "HSE06+rVV10": 1.0, "rev-vdW-DF2": 1.0, "RPBE": 1.0}, "highest_filled_and_lowest_empty_level_from_the_upper_vacuum_eV": {"r²SCAN+rVV10": [-6.07, -4.8], "HSE06+rVV10": [-6.62, -4.47]}, "about": "This is the lowest form that was found from starts near the plain cut. One whose atoms have hopped to other sites could be lower.", "largest_move_as_the_opening_relaxed_A": 0.3}, "free_atom_moment_muB": {"r²SCAN+rVV10": 0.0, "HSE06+rVV10": 0.0, "rev-vdW-DF2": 0.0, "RPBE": 0.0}, "outcome": "In r²SCAN+rVV10 the opening holds the atom 7.1 eV more tightly than the perfect sheet does, so getting away costs more than passing.", "energies": {"barrier_from_above_eV": {"r²SCAN+rVV10": 3.35, "HSE06+rVV10": 3.49, "rev-vdW-DF2": 3.21, "RPBE": 3.16}, "binding_energy_eV": {"r²SCAN+rVV10": 7.29, "HSE06+rVV10": 7.05, "rev-vdW-DF2": 7.18, "RPBE": 6.64}, "top_over_the_free_atom_eV": {"r²SCAN+rVV10": -3.94, "HSE06+rVV10": -3.56, "rev-vdW-DF2": -3.97, "RPBE": -3.48}, "deepest_minimum_over_the_solid_metal_eV": {"r²SCAN+rVV10": -5.05}, "top_over_the_solid_metal_eV": {"r²SCAN+rVV10": -1.71}, "deepest_minimum_over_an_adatom_on_the_perfect_sheet_eV": {"r²SCAN+rVV10": -7.1, "HSE06+rVV10": -6.83, "rev-vdW-DF2": -6.98, "RPBE": -6.73}, "top_over_an_adatom_on_the_perfect_sheet_eV": {"r²SCAN+rVV10": -3.75, "HSE06+rVV10": -3.34, "rev-vdW-DF2": -3.77, "RPBE": -3.58}}, "agreement": {"barrier_from_above": "The 4 functionals span 0.33 eV (10% of r²SCAN+rVV10's value), and agree on the sign.", "binding_energy": "The 4 functionals span 0.65 eV (9% of r²SCAN+rVV10's value), and agree on the sign.", "top_over_the_free_atom": "The 4 functionals span 0.49 eV (12% of r²SCAN+rVV10's value), and agree on the sign."}, "rates": {"about": "log₁₀ of the passages a second of an atom at the upper landing, by Arrhenius's law with an assumed, and not calculated, attempt frequency of 10¹³ per second. It leaves out getting away on the far side, and the atom's leaving by easier ways.", "at_100_C": {"r²SCAN+rVV10": -32.2, "HSE06+rVV10": -34.1, "rev-vdW-DF2": -30.4, "RPBE": -29.7, "spread_in_decades": 4.5}, "at_400_C": {"r²SCAN+rVV10": -12.1, "HSE06+rVV10": -13.1, "rev-vdW-DF2": -11.0, "RPBE": -10.7, "spread_in_decades": 2.5}}, "landing_from_above": {"height_A": 1.77, "nearest_neighbours_A": {"N": [2.13, 2.23, 2.24]}, "guest_hirshfeld_moment_muB": 0.02, "guest_bader_charge_e": 1.5, "largest_move_of_a_sheet_atom_A": 1.15, "cell_moment_muB": {"r²SCAN+rVV10": 1.0, "HSE06+rVV10": 1.0, "rev-vdW-DF2": 1.0, "RPBE": 1.0}, "highest_filled_and_lowest_empty_level_from_the_upper_vacuum_eV": {"r²SCAN+rVV10": [-4.39, -3.9], "HSE06+rVV10": [-4.91, -3.69]}}, "top_of_the_path": {"height_A": -0.08, "nearest_neighbours_A": {"N": [2.05, 2.05, 2.08], "B": [2.55, 2.56, 2.58, 2.58, 2.76, 2.76]}, "guest_hirshfeld_moment_muB": 0.07, "guest_bader_charge_e": 1.45, "largest_move_of_a_sheet_atom_A": 1.09, "cell_moment_muB": {"r²SCAN+rVV10": 1.0, "HSE06+rVV10": 1.0, "rev-vdW-DF2": 1.0, "RPBE": 1.0}, "highest_filled_and_lowest_empty_level_from_the_upper_vacuum_eV": {"r²SCAN+rVV10": [-5.63, -5.21], "HSE06+rVV10": [-6.1, -5.2]}, "energy_of_bending_the_sheet_alone_eV": 1.96}, "path": {"about": "From above to below, in r²SCAN+rVV10. Energies count from the landing from above, and the images' include the smearing's entropy.", "steps": [{"minimum_eV": 0.0, "height_A": 1.77, "nearest_neighbours_A": {"N": [2.13, 2.23, 2.24]}}, {"hop": "climbed", "top_eV": 3.35, "images_height_A": [1.77, 1.74, 1.65, 1.32, -0.08, -1.35, -1.67, -1.76, -1.77], "images_eV": [0.0, 0.02, 0.18, 0.88, 3.35, 1.16, 0.2, 0.01, 0.0], "images_cell_moment_muB": [1.0, 1.0, 1.0, 1.0, 1.0, 1.0, 1.0, 1.0, 1.0]}, {"minimum_eV": 0.0, "height_A": -1.77, "nearest_neighbours_A": {"N": [2.13, 2.23, 2.24]}}], "crosses_this_far_from_the_axis_A": 0.2}, "structures": {"about": "Cartesian positions in Å, from r²SCAN+rVV10, of the guest and of 24 of the sheet's atoms about its way.", "cell": [[14.996, 0.0, 0.0], [-7.498, 12.987, 0.0], [0.0, 0.0, 14.0]], "empty": ["N 1.34 -0.78 0.00", "B -1.26 2.16 0.10", "N 0.02 1.59 0.26", "N -1.25 3.62 0.09", "B 1.22 -2.18 0.00", "N 2.50 -2.89 0.01", "B 2.50 0.03 0.00", "N 3.75 -0.72 -0.01", "B 1.28 2.18 0.10", "N 2.52 1.46 0.01", "B 0.00 4.34 0.08", "N 1.26 3.63 0.08", "B 3.74 -2.16 0.00", "B 3.76 2.18 0.00", "N -3.76 -0.73 -0.09", "B -3.75 -2.17 -0.08", "N -2.51 -2.91 -0.08", "B -2.50 0.01 -0.10", "N -1.37 -0.81 -0.26", "B -3.75 2.16 0.00", "N -2.50 1.44 0.00", "B 0.00 -4.35 0.00", "B -1.25 -2.20 -0.10", "N -0.01 -2.91 -0.02"], "landing_from_above": ["Ca 0.04 0.03 2.14", "N 1.39 -0.75 0.53", "B -1.24 2.15 0.30", "N 0.05 1.57 0.54", "N -1.25 3.60 0.08", "B 1.24 -2.15 0.29", "N 2.50 -2.88 0.08", "B 2.53 0.01 0.18", "N 3.77 -0.72 -0.01", "B 1.27 2.19 0.18", "N 2.52 1.46 0.09", "B 0.00 4.33 -0.03", "N 1.27 3.63 -0.02", "B 3.75 -2.16 -0.02", "B 3.76 2.17 -0.06", "N -3.78 -0.73 0.06", "B -3.76 -2.17 -0.02", "N -2.52 -2.90 0.06", "B -2.54 -0.06 0.45", "N -1.45 -0.84 0.89", "B -3.73 2.15 0.14", "N -2.50 1.42 0.36", "B -0.01 -4.31 0.13", "B -1.32 -2.17 0.44", "N -0.02 -2.87 0.35"], "top_of_the_path": ["Ca 0.00 0.16 -0.25", "N 1.60 -0.82 -1.05", "B -1.26 2.23 0.56", "N 0.00 1.75 1.08", "N -1.27 3.67 0.41", "B 1.35 -2.19 -0.76", "N 2.54 -2.92 -0.34", "B 2.57 -0.05 -0.35", "N 3.80 -0.74 -0.06", "B 1.26 2.23 0.56", "N 2.42 1.41 0.11", "B 0.00 4.37 0.39", "N 1.27 3.67 0.41", "B 3.77 -2.19 -0.14", "B 3.71 2.14 0.12", "N -3.80 -0.74 -0.06", "B -3.77 -2.19 -0.14", "N -2.54 -2.92 -0.34", "B -2.57 -0.05 -0.35", "N -1.61 -0.82 -1.06", "B -3.71 2.14 0.12", "N -2.42 1.41 0.10", "B 0.00 -4.30 -0.42", "B -1.35 -2.19 -0.76", "N 0.00 -2.85 -0.71"]}, "run_times": ["relaxation with r²SCAN+rVV10 in our DFT code (2 atoms): 4 s on 8 vCPUs (AMD EPYC).", "starting structures, relaxed by the learned potential PET-MAD-S 1.6 (71 atoms): 75 s on 4 vCPUs (AMD EPYC).", "r²SCAN+rVV10 relaxations in our DFT code, with searches for lower electronic states, 17 runs (71 to 72 atoms): 71 to 225 s each on 16 vCPUs (AMD EPYC).", "a search for resting places and paths, by the learned potential PET-MAD-S 1.6 (72 atoms): 449 s on 8 vCPUs (Intel Xeon).", "r²SCAN+rVV10 climbing elastic band in our DFT code, with a search for lower electronic states at its top (72 atoms): 751 s on 16 vCPUs (AMD EPYC).", "single points in our DFT code, with searches for lower electronic states, by r²SCAN+rVV10, rev-vdW-DF2, RPBE, 4 runs (1 to 72 atoms): 54 to 156 s each on 16 vCPUs (AMD EPYC).", "HSE06+rVV10 single point in our DFT code, started from r²SCAN+rVV10's, with searches for lower electronic states, 4 runs (1 to 72 atoms): 15 to 27 s each on one H200.", "single points in our DFT code, with searches for lower electronic states, by r²SCAN+rVV10 (71 atoms): 52 s on 16 vCPUs (AMD EPYC).", "r²SCAN+rVV10 relaxation of the solid metal in our DFT code (1 atoms): 44 s on 8 vCPUs (AMD EPYC)."]}